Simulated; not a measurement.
{"formula": "Zr2RhZn3", "space_group": "R-3m", "property": "relaxed structure and formation energy", "method": {"name": "r²SCAN", "program": "dft", "known_error": "On alloys and other crystals with few anions or none in our tests, it missed measured formation enthalpies by 0.05 eV per atom and volumes by 1.5% on average. Its competing phases and elements may have used any of our builds. Put on one zero, their energies agreed within 0.13 meV per atom in nine of ten, but about one magnetic run in fifty ended in another state."}, "notes": ["A learned potential took the relaxation's first steps, and DFT finished it. No distortion of lower symmetry was looked for, except any that an order of spins or orbitals brings, so the crystal may be unstable against one.", "The hull is built from a list of measured and predicted phases of these elements, in the same method. Most of those were relaxed by a learned potential and then loosely by DFT, which in a few left the potential's cell as it was.", "In our tests the cohesive energies of 22 transition metals missed by 0.4 eV per atom on average, and a compound carries its elements' errors in proportion.", "The states at the Fermi level are averaged over about 0.1 eV.", "The formation energy is relative to ω-Zr (lower in r²SCAN than its usual form), fcc Rh and hcp Zn.", "Our list of phases has no other structure of this formula, so none was compared.", "r²SCAN can give a metal moments that are too large, or that the real one lacks, and can choose the wrong order."], "values": {"formation_energy_eV_per_atom": -0.461, "energy_above_hull_meV_per_atom": 94, "cohesive_energy_eV_per_atom": 4.0, "band_gap_eV": 0.0, "states_at_fermi_level_per_eV_per_atom": 0.82, "unenhanced_sommerfeld_coefficient_mJ_per_K2_per_mol_of_atoms": 1.93, "density_g_per_cm3": 8.14, "volume_Å3_per_atom": 16.37, "magnetic_order": "ferromagnetic", "kind_of_order_is_decided_in_this_method": true, "net_moment_μB_per_formula_unit": 1.46, "dimensions_of_bonding": 3, "is_polar": false, "nearest_neighbours_Å": {"Zn–Zn": 2.58, "Rh–Zn": 2.6, "Zr–Rh": 3.02}, "neighbours": {"Zr": "3 Rh at 3.02 Å, 9 Zn (6 at 3.04 and 3 at 3.05 Å) and 4 Zr (3 at 3.15 and 1 at 3.23 Å)", "Rh": "6 Zn at 2.60 Å and 6 Zr at 3.02 Å [icosahedron]", "Zn": "4 Zn at 2.58 Å, 2 Rh at 2.60 Å and 6 Zr (4 at 3.04 and 2 at 3.05 Å) [icosahedron]"}, "lowest_mixture_of_other_formulas": [{"formula": "ZrZn2", "space_group": "Fd-3m", "share_of_atoms": 0.5, "formation_energy_eV_per_atom": -0.374, "structure_is_from": "the Materials Project"}, {"formula": "ZrRhZn", "space_group": "Cmcm", "share_of_atoms": 0.5, "formation_energy_eV_per_atom": -0.735, "structure_is_from": "Alexandria"}], "energy_above_that_mixture_meV_per_atom": 94}, "structure": {"cell": {"a": 5.15, "c": 12.825}, "sites": [["Zr", "6c", 0, 0, 0.3742], ["Rh", "3a", 0, 0, 0], ["Zn", "9d", 0.5, 0, 0.5]], "relaxed_in": "r²SCAN", "before_relaxation": {"source": "a calculated one from the Alexandria database", "space_group": "R-3m", "cell": {"a": 5.198, "c": 12.854}, "sites": [["Zr", "6c", 0, 0, 0.3729], ["Rh", "3a", 0, 0, 0], ["Zn", "9d", 0.5, 0, 0.5]]}}, "run_times": {"relaxation_and_ground_state": ["The learned potential PET-MAD, first guess at the structure, which DFT may not use (6 atoms): 11 s on 4 vCPUs (AMD EPYC).", "r²SCAN single point, 6 runs: from 6 s (6 atoms, 98 k-points, spin-polarised) to 41 s (12 atoms, 256 k-points, spin-polarised, light settings) on 4 vCPUs (Intel Xeon), summing to 1.8 min.", "r²SCAN single point, 4 runs (spin-polarised): from 7 s (12 atoms, 512 k-points) to 42 s (24 atoms, 112 k-points, light settings) on 16 vCPUs, summing to 92 s.", "r²SCAN relaxation (6 atoms, 432 k-points, spin-polarised, 5 steps): 8 s on 16 vCPUs (Intel Xeon).", "r²SCAN single point, 2 runs (spin-polarised, light settings): 49 s (6 atoms, 448 k-points) and 69 s (12 atoms, 256 k-points) on 4 vCPUs (Intel Xeon).", "r²SCAN single point, 2 runs (12 atoms, spin-polarised, light settings): 30 s (256 k-points) and 32 s (224 k-points) on 16 vCPUs (Intel Xeon).", "r²SCAN single point with band energies (6 atoms, 1,024 k-points, bands at 247 k-points, spin-polarised): 9 s on 16 vCPUs (AMD EPYC).", "Together these used 62 vCPU-minutes."]}}